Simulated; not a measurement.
{"material": "amorphous Sr₀.₇Hf₀.₃O₁.₃ on monolayer MoS₂", "family": "amorphous insulators on monolayer channels", "design": {"channel": "MoS2", "host": "Sr", "guest": "Hf", "share": 0.3, "nitrogen": 0}, "what": "one periodic stack of amorphous Sr₀.₇Hf₀.₃O₁.₃ and monolayer MoS₂, with two interfaces", "formula": "Hf14Mo12Sr33H8O65S24", "method": "A stack is periodic, with one perfect trigonal prismatic sheet of 12 formula units between the two faces of a film of the insulator. The film was melted and quenched alone by the learned potential PET-MAD, with every mass set to 25 u, and four hydrogens on each face, which extra anions balance (two H₂O in an oxide). Restraints kept it within 21 Å, the anions apart, and each hydrogen on an anion near its face. That potential, with D3's dispersion, laid the sheet on the film and set the stack's height. Then r²SCAN+rVV10 relaxed its atoms for up to about eight steps at Γ, and r²SCAN at one other k-point lined up the sheet and the film's middle by the potentials at their atoms. The insulator's edges are medians over 6 cells of the glass alone, which PET-MAD quenched and r²SCAN relaxed. They are from PBE0 with 1/ε∞ of exact exchange, in one snapshot of PET-MAD's zero-point and 300 K vibrations. The sheet is cut from the 2H crystal, as r²SCAN+rVV10 relaxes that. Its edges are the free sheet's in HSE06, each moved as spin–orbit coupling moves r²SCAN's. The code is our DFT code, but for the crystal, the spin–orbit shifts and the glass's ε∞, which are VASP's.", "check_against_measurements": {"summary": "This method failed its check, against 20 barriers for holes by photoemission on MoS₂ and WS₂ of one or more layers. A change of insulator was 1.31 eV off (root mean square), where 0.5 was allowed and predicting no change gives 1.28. The values were 1.0 eV off, and the worst, one each of TiO₂ and ZnO, 2.5 eV. Three changes of channel on silica were 0.95 eV off, against 0.57. Six conduction edges by internal photoemission were from 0.4 eV too low to 1.4 eV too high. These figures are from before hydrogen was tethered to the anions in the melt. The channel's gap, which the barrier for electrons subtracts, is unchecked, as are the density, the permittivity and the bonds.", "properties": {}}, "caveats": ["The barriers rest on the dipoles of the film's faces, which the potential and the assumed amount of hydrogen set, and the standard errors leave that out. The potential feels no long-range field, and nothing keeps a film unpolarised. So a stack's barriers are for the film's middle, between faces whose own can differ by 2 eV. An insulator that is grown on a sheet may meet it quite differently, and its screening of the sheet's gap isn't included.", "A stack has a gap if r²SCAN gives it over 0.3 eV at its one k-point. The others are averaged in, and the mean is unsound if they are the majority.", "By our own rule, a cell is partly crystallised if its cations' strongest Bragg peak is over half a perfect crystal's. Glassy ones have 0.15 to 0.4 of it, and some lie between.", "The hybrid's gaps of these glasses can miss those of real films by about 2 eV either way. Silica's is 9.9 eV against a measured 8.9 (Afanas'ev and Stesmans, 2000).", "The quick quench leaves defects in some films, such as molecules of water, or silicon with under four anions."], "this_stack": {"electron_barrier_ev": null, "hole_barrier_ev": null, "r2scan_gap_at_one_k_point_ev": 0.053}, "mean_of_all_stacks": {"electron_barrier_ev": null, "hole_barrier_ev": null, "percent_with_a_gap": 25.0}, "partly_crystallised": false, "strongest_bragg_peak_of_the_cations": 0.406, "closest_pair_across_without_hydrogen": {"atoms": "S–Sr", "angstrom": 3.11}, "hydrogens_on_no_anion": 0, "quench_ps": 14.7, "structure_from_learned_potential": {"lattice_angstrom": [[11.0, 0.0, 0.0], [-5.5, 9.526, 0.0], [0.0, 0.0, 26.527]], "sites_fractional": [["Mo", 0.2079, 0.669, 0.0598], ["S", 0.8713, 0.3363, 0.0001], ["S", 0.8741, 0.3351, 0.1173], ["Mo", 0.3719, 0.0034, 0.0601], ["S", 0.0407, 0.6697, 0.0027], ["S", 0.0408, 0.6699, 0.1178], ["Mo", 0.2057, 0.1697, 0.0594], ["S", 0.8715, 0.8331, 0.0039], ["S", 0.8715, 0.8364, 0.1191], ["Mo", 0.3728, 0.5026, 0.0589], ["S", 0.0387, 0.168, 0.0002], ["S", 0.0393, 0.1714, 0.1176], ["Mo", 0.5401, 0.836, 0.0599], ["S", 0.2071, 0.5039, 0.0002], ["S", 0.2059, 0.501, 0.1169], ["Mo", 0.5379, 0.335, 0.0597], ["S", 0.2049, 0.0022, 0.0017], ["S", 0.2065, 0.005, 0.1189], ["Mo", 0.7036, 0.6677, 0.0608], ["S", 0.3726, 0.3356, 0.0006], ["S", 0.3716, 0.3365, 0.1178], ["Mo", 0.872, 0.0031, 0.0599], ["S", 0.5407, 0.67, 0.001], ["S", 0.537, 0.6687, 0.1184], ["Mo", 0.7051, 0.1689, 0.0591], ["S", 0.3745, 0.8379, 0.0021], ["S", 0.3731, 0.8362, 0.1188], ["Mo", 0.8711, 0.5009, 0.0598], ["S", 0.5373, 0.1686, 0.0008], ["S", 0.5388, 0.1693, 0.1182], ["Mo", 0.0403, 0.8378, 0.061], ["S", 0.705, 0.5027, 0.0017], ["S", 0.7043, 0.5013, 0.1188], ["Mo", 0.0393, 0.3358, 0.0581], ["S", 0.7054, 0.0016, 0.0008], ["S", 0.7053, 0.0033, 0.1184], ["O", 0.1644, 0.8706, 0.3671], ["Hf", 0.0997, 0.8029, 0.7967], ["Sr", 0.8391, 0.8057, 0.7229], ["O", 0.3535, 0.3876, 0.5042], ["Sr", 0.7809, 0.2639, 0.5475], ["O", 0.5074, 0.8415, 0.8497], ["O", 0.3135, 0.8831, 0.7904], ["O", 0.1166, 0.5208, 0.2359], ["Sr", 0.6572, 0.7428, 0.8516], ["Hf", 0.3687, 0.0076, 0.3852], ["Sr", 0.5776, 0.3509, 0.6816], ["Sr", 0.0789, 0.0947, 0.8556], ["Sr", 0.6233, 0.2766, 0.3041], ["Hf", 0.5055, 0.8442, 0.7711], ["O", 0.7226, 0.2851, 0.846], ["O", 0.0768, 0.9745, 0.7787], ["O", 0.263, 0.8216, 0.6003], ["Sr", 0.7768, 0.756, 0.433], ["O", 0.3468, 0.9673, 0.4593], ["Sr", 0.1823, 0.699, 0.4286], ["Sr", 0.3647, 0.577, 0.6789], ["O", 0.0053, 0.5373, 0.6194], ["Sr", 0.3093, 0.8043, 0.8876], ["Sr", 0.9436, 0.0416, 0.3699], ["O", 0.8695, 0.9113, 0.8947], ["O", 0.313, 0.6906, 0.5035], ["O", 0.4321, 0.3222, 0.2863], ["O", 0.1208, 0.2597, 0.7862], ["O", 0.6058, 0.4063, 0.7736], ["O", 0.0843, 0.7157, 0.7292], ["Sr", 0.622, 0.6536, 0.3169], ["Sr", 0.6675, 0.0313, 0.6599], ["O", 0.3382, 0.2064, 0.7352], ["Sr", 0.2978, 0.9174, 0.6916], ["Sr", 0.3092, 0.2907, 0.5866], ["O", 0.4856, 0.1058, 0.6404], ["Hf", 0.1329, 0.1371, 0.7281], ["Hf", 0.4215, 0.0091, 0.5757], ["O", 0.8003, 0.6479, 0.5362], ["O", 0.9731, 0.9936, 0.4561], ["O", 0.0736, 0.0643, 0.5649], ["O", 0.4323, 0.0176, 0.3084], ["Hf", 0.607, 0.9691, 0.3409], ["O", 0.7963, 0.5316, 0.3048], ["O", 0.8005, 0.1555, 0.3328], ["Sr", 0.2903, 0.7322, 0.2953], ["O", 0.3397, 0.1788, 0.3844], ["O", 0.0131, 0.4757, 0.5096], ["O", 0.8965, 0.4452, 0.7696], ["O", 0.5858, 0.1301, 0.3948], ["O", 0.4995, 0.4872, 0.3871], ["O", 0.6183, 0.7604, 0.4942], ["O", 0.2064, 0.4808, 0.5942], ["O", 0.0707, 0.7658, 0.2721], ["Sr", 0.4777, 0.1426, 0.8007], ["Sr", 0.2079, 0.0191, 0.2861], ["Hf", 0.9791, 0.0481, 0.6303], ["O", 0.3401, 0.2176, 0.8649], ["O", 0.8665, 0.7987, 0.3464], ["O", 0.9239, 0.6394, 0.425], ["O", 0.4579, 0.8186, 0.6945], ["O", 0.4093, 0.8346, 0.3825], ["O", 0.8384, 0.3095, 0.6763], ["O", 0.811, 0.588, 0.6785], ["O", 0.834, 0.166, 0.4787], ["O", 0.724, 0.379, 0.483], ["O", 0.0756, 0.7347, 0.5248], ["Sr", 0.3935, 0.3992, 0.7961], ["O", 0.1647, 0.9227, 0.8752], ["Sr", 0.6029, 0.6424, 0.5712], ["O", 0.0648, 0.5654, 0.3513], ["O", 0.5976, 0.0154, 0.5585], ["Sr", 0.0427, 0.358, 0.3079], ["Sr", 0.4821, 0.2899, 0.4628], ["Sr", 0.8416, 0.196, 0.7629], ["O", 0.5982, 0.0571, 0.7519], ["Hf", 0.3114, 0.3327, 0.3539], ["Hf", 0.174, 0.6315, 0.5564], ["Sr", 0.094, 0.2735, 0.4842], ["O", 0.8802, 0.7012, 0.8036], ["O", 0.7025, 0.5437, 0.8765], ["Sr", 0.8227, 0.2999, 0.4128], ["Hf", 0.8911, 0.5695, 0.494], ["O", 0.3857, 0.144, 0.5419], ["Sr", 0.5563, 0.9354, 0.4643], ["O", 0.6843, 0.8916, 0.3897], ["O", 0.3243, 0.5069, 0.3072], ["O", 0.802, 0.8661, 0.6192], ["Sr", 0.8223, 0.9742, 0.5255], ["O", 0.0812, 0.6563, 0.849], ["Sr", 0.145, 0.5168, 0.7904], ["Sr", 0.9681, 0.7486, 0.6065], ["O", 0.9097, 0.1801, 0.6006], ["Hf", 0.9698, 0.6899, 0.3385], ["Sr", 0.41, 0.5791, 0.4508], ["Hf", 0.04, 0.3624, 0.6394], ["Hf", 0.9404, 0.5229, 0.6977], ["Hf", 0.7688, 0.4859, 0.8162], ["O", 0.9144, 0.0669, 0.7057], ["O", 0.1144, 0.4755, 0.7029], ["Sr", 0.9293, 0.7178, 0.9057], ["O", 0.5572, 0.8266, 0.2892], ["O", 0.1396, 0.1902, 0.3123], ["O", 0.3926, 0.6122, 0.7754], ["O", 0.146, 0.2545, 0.6607], ["Sr", 0.913, 0.5562, 0.2244], ["Sr", 0.1517, 0.9727, 0.4951], ["O", 0.4876, 0.4734, 0.638], ["O", 0.6873, 0.8502, 0.7724], ["O", 0.74, 0.313, 0.225], ["O", 0.1774, 0.3542, 0.4004], ["O", 0.0882, 0.9743, 0.6715], ["H", 0.7189, 0.2322, 0.205], ["H", 0.3204, 0.4895, 0.2716], ["H", 0.4046, 0.3412, 0.2544], ["H", 0.1453, 0.4989, 0.2046], ["H", 0.8437, 0.9347, 0.9265], ["H", 0.3882, 0.2585, 0.8961], ["H", 0.242, 0.0194, 0.8775], ["H", 0.7129, 0.271, 0.8818]]}, "structure_after_r2scan": {"lattice_angstrom": [[11.0, 0.0, 0.0], [-5.5, 9.526, 0.0], [0.0, 0.0, 26.527]], "sites_fractional": [["Mo", 0.2751, 0.6962, 0.0628], ["S", 0.9406, 0.3632, 0.004], ["S", 0.9413, 0.3622, 0.1218], ["Mo", 0.4412, 0.0301, 0.0631], ["S", 0.1079, 0.6972, 0.0044], ["S", 0.1093, 0.6967, 0.1219], ["Mo", 0.2745, 0.1965, 0.0628], ["S", 0.9436, 0.865, 0.006], ["S", 0.9413, 0.8637, 0.1225], ["Mo", 0.4424, 0.53, 0.0621], ["S", 0.1071, 0.1959, 0.004], ["S", 0.1084, 0.1978, 0.1217], ["Mo", 0.6081, 0.8627, 0.0628], ["S", 0.2749, 0.5299, 0.0036], ["S", 0.2759, 0.5296, 0.1208], ["Mo", 0.6056, 0.3605, 0.0627], ["S", 0.2746, 0.0296, 0.0044], ["S", 0.2756, 0.0312, 0.1222], ["Mo", 0.7743, 0.6975, 0.0632], ["S", 0.4406, 0.3619, 0.0036], ["S", 0.4407, 0.3632, 0.1213], ["Mo", 0.9411, 0.0307, 0.0635], ["S", 0.6092, 0.6972, 0.0036], ["S", 0.6072, 0.6963, 0.1216], ["Mo", 0.7741, 0.1971, 0.063], ["S", 0.4415, 0.8636, 0.0041], ["S", 0.4414, 0.8628, 0.1216], ["Mo", 0.9418, 0.5289, 0.0633], ["S", 0.6072, 0.1956, 0.0039], ["S", 0.6073, 0.196, 0.1219], ["Mo", 0.1093, 0.8642, 0.0638], ["S", 0.774, 0.5286, 0.0052], ["S", 0.7721, 0.5285, 0.1209], ["Mo", 0.1075, 0.3635, 0.0625], ["S", 0.7748, 0.0305, 0.0046], ["S", 0.7736, 0.03, 0.1219], ["O", 0.1425, 0.8579, 0.366], ["Hf", 0.0779, 0.7917, 0.7972], ["Sr", 0.8218, 0.7936, 0.7215], ["O", 0.3114, 0.3537, 0.4993], ["Sr", 0.7555, 0.2557, 0.5483], ["O", 0.4883, 0.8171, 0.85], ["O", 0.2918, 0.8673, 0.7924], ["O", 0.1188, 0.5305, 0.2308], ["Sr", 0.6464, 0.7277, 0.8488], ["Hf", 0.3461, 0.0035, 0.3828], ["Sr", 0.5545, 0.3402, 0.6804], ["Sr", 0.0564, 0.0819, 0.8551], ["Sr", 0.6019, 0.2795, 0.3038], ["Hf", 0.4829, 0.8266, 0.7709], ["O", 0.6991, 0.2707, 0.8434], ["O", 0.0622, 0.9661, 0.7799], ["O", 0.2392, 0.8108, 0.5986], ["Sr", 0.7579, 0.7545, 0.4337], ["O", 0.3304, 0.9693, 0.4566], ["Sr", 0.1594, 0.6873, 0.4257], ["Sr", 0.3416, 0.5615, 0.6779], ["O", 0.9859, 0.531, 0.6159], ["Sr", 0.293, 0.7951, 0.8854], ["Sr", 0.9201, 0.0447, 0.3694], ["O", 0.8495, 0.8949, 0.8981], ["O", 0.2924, 0.6807, 0.5], ["O", 0.3947, 0.2956, 0.2816], ["O", 0.0981, 0.2493, 0.7867], ["O", 0.5843, 0.4041, 0.774], ["O", 0.0565, 0.706, 0.7296], ["Sr", 0.6019, 0.6579, 0.3171], ["Sr", 0.6427, 0.0107, 0.66], ["O", 0.3182, 0.2004, 0.7349], ["Sr", 0.2738, 0.9008, 0.6916], ["Sr", 0.2851, 0.2787, 0.5841], ["O", 0.4631, 0.0912, 0.6417], ["Hf", 0.1117, 0.1268, 0.728], ["Hf", 0.4008, 0.9994, 0.5767], ["O", 0.7922, 0.6619, 0.5321], ["O", 0.95, 0.9978, 0.4566], ["O", 0.0442, 0.0223, 0.5686], ["O", 0.4165, 0.0138, 0.3067], ["Hf", 0.5826, 0.9655, 0.3378], ["O", 0.7704, 0.5381, 0.3002], ["O", 0.7754, 0.1488, 0.333], ["Sr", 0.269, 0.7286, 0.2944], ["O", 0.3013, 0.164, 0.3785], ["O", 0.9895, 0.4663, 0.5069], ["O", 0.8705, 0.4355, 0.7665], ["O", 0.5608, 0.1394, 0.3922], ["O", 0.4727, 0.4745, 0.3841], ["O", 0.5962, 0.7517, 0.4949], ["O", 0.1879, 0.4734, 0.5912], ["O", 0.0507, 0.7672, 0.2707], ["Sr", 0.4534, 0.1315, 0.7976], ["Sr", 0.1854, 0.0228, 0.287], ["Hf", 0.9574, 0.0405, 0.6313], ["O", 0.3184, 0.2048, 0.865], ["O", 0.8519, 0.8035, 0.3472], ["O", 0.8975, 0.6267, 0.422], ["O", 0.4332, 0.8028, 0.6945], ["O", 0.39, 0.8326, 0.3802], ["O", 0.8179, 0.3012, 0.672], ["O", 0.7897, 0.5808, 0.6742], ["O", 0.7986, 0.1513, 0.4765], ["O", 0.7002, 0.376, 0.485], ["O", 0.0614, 0.7286, 0.5194], ["Sr", 0.3681, 0.3884, 0.7963], ["O", 0.1447, 0.912, 0.8783], ["Sr", 0.5971, 0.6443, 0.5753], ["O", 0.0349, 0.5572, 0.3448], ["O", 0.576, 0.0045, 0.5589], ["Sr", 0.008, 0.3478, 0.3004], ["Sr", 0.457, 0.2701, 0.4601], ["Sr", 0.8196, 0.1878, 0.7609], ["O", 0.5751, 0.0401, 0.7527], ["Hf", 0.2838, 0.3294, 0.3513], ["Hf", 0.1537, 0.6225, 0.5534], ["Sr", 0.0641, 0.2715, 0.4816], ["O", 0.8587, 0.6924, 0.807], ["O", 0.6884, 0.5247, 0.8799], ["Sr", 0.7973, 0.2983, 0.4123], ["Hf", 0.8704, 0.5659, 0.4925], ["O", 0.369, 0.1352, 0.5422], ["Sr", 0.5315, 0.9252, 0.4636], ["O", 0.6563, 0.8769, 0.3858], ["O", 0.3115, 0.505, 0.3035], ["O", 0.7723, 0.8635, 0.6225], ["Sr", 0.7989, 0.9673, 0.5278], ["O", 0.0606, 0.6431, 0.8499], ["Sr", 0.1188, 0.5027, 0.7883], ["Sr", 0.9652, 0.7578, 0.6025], ["O", 0.8998, 0.1744, 0.5954], ["Hf", 0.9461, 0.6874, 0.3369], ["Sr", 0.3894, 0.5608, 0.4527], ["Hf", 0.0209, 0.3561, 0.6363], ["Hf", 0.918, 0.5144, 0.6935], ["Hf", 0.7485, 0.4747, 0.8153], ["O", 0.8944, 0.0578, 0.7069], ["O", 0.0922, 0.4693, 0.7001], ["Sr", 0.9138, 0.7023, 0.9067], ["O", 0.5409, 0.8304, 0.2847], ["O", 0.1086, 0.1907, 0.3087], ["O", 0.3642, 0.5974, 0.7738], ["O", 0.1237, 0.2454, 0.6601], ["Sr", 0.9089, 0.5566, 0.2258], ["Sr", 0.1323, 0.9706, 0.4922], ["O", 0.4658, 0.4609, 0.6347], ["O", 0.6622, 0.8288, 0.7698], ["O", 0.7774, 0.3081, 0.2367], ["O", 0.1541, 0.3544, 0.3982], ["O", 0.0655, 0.9646, 0.6734], ["H", 0.7548, 0.2144, 0.2277], ["H", 0.2941, 0.4885, 0.2679], ["H", 0.3719, 0.3336, 0.2529], ["H", 0.1598, 0.5152, 0.2012], ["H", 0.8147, 0.927, 0.9253], ["H", 0.3786, 0.2519, 0.8934], ["H", 0.2211, 0.0095, 0.8801], ["H", 0.6879, 0.2611, 0.8794]]}, "definitions": "The barrier for holes is the channel's valence edge less the insulator's, and that for electrons is the insulator's conduction edge less the channel's. By our own rule, the glass's valence edge passes over one filled level for every 20 anions, which in oxides usually puts it 0.2 to 0.7 eV under the highest, and with nitrogen can put it further. Its conduction edge passes over up to as many empty levels that are spread over fewer than ten atoms.", "notes_on_the_results": {"why_null": "Most of this design's stacks have no gap, so charge can cross their interfaces and pin the line-up. The mean barriers are left null, as are those of each stack with no gap."}, "run_times": ["r²SCAN and HSE06 on the channel in our DFT code, 2 runs (3 to 12 atoms): 8 to 30 s each on 16 vCPUs (AMD EPYC, Intel Xeon).", "melt, quench and vibrations of the glass with PET-MAD, 6 runs (99 atoms): 1,727 to 2,499 s each on 4 vCPUs (AMD EPYC).", "r²SCAN relaxation of the glass in our DFT code, 6 runs (99 atoms): 224 to 1,028 s each on 16 vCPUs (AMD EPYC, Intel Xeon).", "levels of the glass in our DFT code, once with HSE06 and twice with dielectric-dependent PBE0, 6 runs (99 atoms): 492 to 1,170 s each on 16 vCPUs (AMD EPYC, Intel Xeon).", "melt and quench of the film with PET-MAD, 16 runs (120 atoms): 1,386 to 1,909 s each on 4 vCPUs (AMD EPYC).", "relaxation of the sheet on the film with PET-MAD and D3, 16 runs (156 atoms): 379 to 689 s each on 4 vCPUs (AMD EPYC).", "r²SCAN+rVV10 relaxation of the stack in our DFT code, 16 runs (156 atoms): 99 to 565 s each on 16 vCPUs (AMD EPYC, Intel Xeon)."]}